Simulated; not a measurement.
{"formula": "AgTaO3", "space_group": "R3c", "property": "surface energy and band edges", "of": {"face": "(1 0 -1 1)", "terminations": ["half a plane of AgO, with O at 0.26 Å beneath it as cut", "half a plane of AgO, with O at 0.26 Å beneath it as cut"]}, "method": {"name": "r²SCAN on a slab, with HSE06 for the band edges that are marked so", "program": "our DFT code", "known_error": "We haven't tested such a face's values against measurement."}, "notes": ["The cut leaves half of one plane on each side, and a face that ends in a whole plane can have very different values.", "The slab's two sides end in the same planes, but their atoms may lie differently, so its energy and stress are their means, and any pair of numbers has one for each.", "The slab is bare and stoichiometric. A learned potential (PET-OMat) chose its cut and starting positions, from which r²SCAN relaxed it, with its middle held. A reconstruction may have been missed.", "The values leave out spin–orbit coupling.", "The remaining notes are on the crystal's structure and ground state.", "The crystal's structure is within 0.1 Å of space group R-3c.", "r²SCAN puts Cu's and Ag's filled d levels too high, so such a compound's gap is typically 0.8 to 1.5 eV too narrow, and can close."], "caution": "Some of these results are doubtful; see the notes after them.", "structure": {"cell": {"a": 5.522, "c": 13.766}, "sites": [["Ag", "6a", 0, 0, 0], ["Ta", "6a", 0, 0, 0.2511], ["O", "18b", -0.0006, 0.4417, 0.4982]], "relaxed_in": "r²SCAN", "starting_structure": "a measured one from the Crystallography Open Database", "slab": {"atoms": 100, "thickness_A": 22.6, "surface_cell": {"a": 5.52, "b": 9.72, "gamma": 90.0}}}, "values": {"mean_surface_energy_J_per_m2": 1.01, "ionisation_energy_eV": null, "electron_affinity_eV": null, "mean_tensile_surface_stress_averaged_over_directions_N_per_m": 0.7, "outer_atoms_move_out_from_slab_middle_A": [{"Ag": 0.03, "O": -0.03}, {"Ag": 0.04, "O": -0.05}]}, "ground_state": {"method": "r²SCAN", "program": "our DFT code", "energy_above_hull_meV_per_atom": 0, "magnetic_order": "none"}, "repeats": [{"of": "a slab", "report": ["Where the record gives no value, any figure that this repeat has for it isn't a value either.", "VASP repeated this slab, with its atoms where our DFT code left them. Its figures, with our DFT code's in brackets, are: surface energy 1.02 J/m² (1.01 J/m²); surface stress 0.6 N/m (0.7 N/m); ionisation energy 6.08 and 6.51 eV (6.08 and 6.52 eV); electron affinity 3.74 and 4.18 eV (3.74 and 4.18 eV); ionisation energy in HSE06 6.85 and 7.28 eV (6.86 and 7.30 eV); electron affinity in HSE06 3.44 and 3.88 eV (3.41 and 3.85 eV).", "The two codes' agreement wouldn't mend a figure that has failed a check.", "Its runs were for 2 slabs together."]}], "notes_on_the_results": {"notes": ["Once relaxed, the slab seems to have an electric field inside, which tilts its levels from one face to the other. So its levels are unreliable, and aren't given as values.", "Relaxing forms new Ag–O bonds of 2.04 Å in place of severed ones.", "It moves Ag atoms by up to 2.5 Å, so the values are of a face that has rearranged, and may no longer end as it was cut.", "The cut breaks 14.9 Ag–O (2.44 to 2.79 Å) and 11.2 Ta–O (1.97 to 2.01 Å) bonds per nm², besides 7.5 Ag–O (2.83 Å) contacts, for the two new faces together."]}, "run_times": {"this_property": ["The learned potential PET-OMat, first guess at the structure, which DFT may not use (10 atoms): 12 s on 4 vCPUs (AMD EPYC).", "The learned potential PET-OMat, screening and relaxations of candidate slabs, 3 runs (at most 128 atoms): from 2.2 min (1 face) to 14 min (13 faces) on 16 vCPUs (AMD EPYC), summing to 21 min.", "Our DFT code, r²SCAN relaxation in a fixed cell, 6 runs (cell with vacuum): from 52 s (60 atoms, 6 k-points, 11 steps) to 2.6 min (160 atoms, 3 k-points, 8 steps) on 16 vCPUs (AMD EPYC), summing to 9.4 min.", "Our DFT code, r²SCAN single point, 13 runs: from 13 s (20 atoms, 88 k-points) to 4.3 min (80 atoms, 60 k-points, cell with vacuum) on 16 vCPUs, summing to 15 min.", "Our DFT code, r²SCAN single point, 3 runs: from 13 s (10 atoms, 120 k-points) to 24 s (20 atoms, 72 k-points) on 4 vCPUs (AMD EPYC), summing to 52 s.", "Our DFT code, r²SCAN single point with band energies, 3 runs (cell with vacuum): from 3.0 min (110 atoms, 8 k-points, bands at 18 k-points) to 5.9 min (160 atoms, 8 k-points, bands at 14 k-points) on 16 vCPUs, summing to 13 min.", "Our DFT code, r²SCAN single point with band energies (10 atoms, 4×4×4 k-mesh, bands at 1 k-point): 6 s on 4 vCPUs (AMD EPYC).", "Our DFT code, HSE06 single point with band energies (10 atoms, 4×4×4 k-mesh, bands at 2 k-points): 15 s on 16 vCPUs (AMD EPYC).", "Our DFT code, HSE06 single point, 3 runs (cell with vacuum): from 1.8 min (70 atoms, 3 k-points) to 3.9 min (100 atoms, 3 k-points) on 16 vCPUs (AMD EPYC), summing to 7.9 min.", "Together these used 18 vCPU-hours.", "These runs were for 4 cuts of its faces together."]}}